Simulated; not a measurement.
{"formula": "La4YAu5", "space_group": "P4/mmm", "property": "plasma frequency and Fermi velocity", "method": {"name": "r²SCAN", "program": "The DFT code and BoltzTraP2 26.3.1", "known_error": "In our tests on 28 metals, its plasma frequencies missed the measured ones by 13% in the median and were mostly too high, most of all in the magnets Fe and FeSn, at 1.7 and 2.6 times the measured."}, "notes": ["BoltzTraP2 interpolated the bands from 220 irreducible k-points. The sums over the Fermi surface are at 300 K, without spin–orbit coupling. The plasma frequency is Drude's, unscreened. All electrons are taken to have one mean free path λ, which isn't calculated. Correlations that make electrons heavier are left out."], "values": {"plasma_frequency_eV": 4.62, "rms_fermi_velocity_1e5_m_per_s": 5.51, "resistivity_times_mean_free_path_1e-16_ohm_m2": 13.6, "lowest_plasma_frequency_eV": 3.46, "highest_plasma_frequency_eV": 5.1, "resistivity_times_mean_free_path_along_best_axis_1e-16_ohm_m2": 11.5, "resistivity_times_mean_free_path_along_worst_axis_1e-16_ohm_m2": 21.4}, "structure": {"cell": {"a": 3.728, "c": 18.734}, "sites": [["La", "2g", 0, 0, 0.1944], ["La", "2g", 0, 0, 0.3982], ["Y", "1a", 0, 0, 0], ["Au", "1d", 0.5, 0.5, 0.5], ["Au", "2h", 0.5, 0.5, 0.0869], ["Au", "2h", 0.5, 0.5, 0.2967]], "relaxed_in": "r²SCAN", "starting_structure": "a calculated one from the Alexandria database"}, "ground_state": {"method": "r²SCAN", "program": "dft", "energy_above_hull_meV_per_atom": 65, "magnetic_order": "none"}, "notes_on_the_results": {"notes": ["The plasma frequency is 5.10 eV in the ab plane and 3.46 along c, with a root mean square of 4.62. On their own k-mesh, these sums have 0.70 states per eV and atom at the Fermi level.", "The resistivity times λ is 11.5 × 10⁻¹⁶ Ω m² in the ab plane and 21.4 along c, with a harmonic mean of 13.6."]}, "run_times": {"this_property": ["r²SCAN single point with band energies (10 atoms, 256 k-points, bands at 45 k-points): 33 s on 4 vCPUs (AMD EPYC).", "r²SCAN single point with band energies, 4 runs (10 atoms, 256 k-points): from 14 s (bands at 100 k-points) to 24 s (bands at 320 k-points) on 16 vCPUs (AMD EPYC), summing to 78 s.", "BoltzTraP2, band interpolation and Boltzmann transport, 3 runs (10 atoms, 10 bands): from 6 s (220 irreducible k-points) to 7 s (100 irreducible k-points) on 4 vCPUs (AMD EPYC), summing to 20 s.", "Together these used 24 vCPU-minutes."]}}